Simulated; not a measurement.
{"material": "amorphous P₀.₈Al₀.₂O₂.₃ on GaN", "family": "amorphous insulators on GaN and silicon carbide", "design": {"channel": "GaN", "host": "P", "guest": "Al", "share": 0.2, "nitrogen": 0}, "what": "band alignment of amorphous P₀.₈Al₀.₂O₂.₃ on GaN(0001)", "method": "The line-up is the mean of 10 stacks in r²SCAN, and the insulator's edges are the median of 6 vibrating cells in dielectric-dependent PBE0. All were quenched with the learned potential PET-MAD. The channel's edges are HSE06's, with spin–orbit coupling. The code is our DFT code, but for the channel's lattice and spin–orbit shift and the permittivity, which are VASP's. The interfaces are abrupt, with no interlayer. A stack has a gap if r²SCAN gives it over 0.3 eV at its one k-point. The others are averaged in, and the barriers are unsound if they are the majority. The optical permittivity is from r²SCAN in VASP.", "check_against_measurements": {"summary": "Barriers for holes were compared with 18 photoemission values from three groups, mostly of simple oxides on GaN. A change of insulator within one group's values was 0.63 eV off, against 1.03 eV for predicting no change, but among the metal oxides alone it was hardly better than predicting no change. Barriers for electrons failed the same check (1.6 eV off, no better than no change), and oxynitrides, the interface's own dipole and the other properties are unchecked.", "properties": {"barrier for holes": {"bar": "missed, with an error in a change of 0.63 eV, where 0.5 was allowed and predicting no change gives 1.03", "least_change_taken_as_resolved": "0.65 eV"}}, "failed": {"barrier for electrons": "an error in a change of 1.63 eV, against a bar of 0.50 and 1.60 for predicting no change"}}, "known_limit": "Against 12 measured cases on GaN and SiC, ten of this method's conduction edges were within about 0.8 eV, as often high as low. MgO's was about 3 eV too low, and that of an oxide of Al and Ti 1.5 eV too high. So a change in the barrier for electrons between insulators was no better than predicting none.", "caveats": ["By our own rule, a cell is partly crystallised if its cations' strongest Bragg peak is over half a perfect crystal's. Glassy ones have 0.15 to 0.4 of it, and some lie between.", "The hybrid's gaps of these glasses can miss those of real films by about 2 eV either way. Silica's is 9.9 eV against a measured 8.9 (Afanas'ev and Stesmans, 2000), and MgO's barriers on GaN are 2.3 eV for holes and 0.1 for electrons, against a measured 1.2 and 2.8 (Supardan and colleagues, 2019)."], "percent_of_stacks_with_a_gap": 70.0, "channel_gap_ev": 3.154, "values": {"electron_barrier_ev": 5.115, "hole_barrier_ev": 1.185, "insulator_gap_ev": 9.455, "density_g_cm3": 1.952, "optical_permittivity": 1.972}, "standard_errors_of_sampling": {"electron_barrier_ev": 0.346, "hole_barrier_ev": 0.369, "insulator_gap_ev": 0.237, "density_g_cm3": 0.063, "optical_permittivity": 0.038}, "partly_crystallised_but_counted_with_the_rest": {"stacks": "0 of 10", "cells_of_the_glass": "0 of 6"}, "definitions": "The barrier for holes is the channel's valence edge less the insulator's, and that for electrons is the insulator's conduction edge less the channel's. By our own rule, the glass's valence edge passes over one filled level for every 20 anions, which in oxides usually puts it 0.2 to 0.7 eV under the highest, and with nitrogen can put it further. Its conduction edge passes over up to as many empty levels that are spread over fewer than ten atoms.", "run_times": ["r²SCAN and HSE06 on the channel's crystal in our DFT code (4 atoms): 11 s on 16 vCPUs (Intel Xeon).", "melt, quench and vibrations of the glass with PET-MAD, 6 runs (112 atoms): 1,599 to 1,708 s each on 4 vCPUs (AMD EPYC).", "r²SCAN relaxation of the glass in our DFT code, 6 runs (112 atoms): 231 to 1,158 s each on 16 vCPUs (AMD EPYC, Intel Xeon).", "levels of the glass in our DFT code, once with HSE06 and twice with dielectric-dependent PBE0, 6 runs (112 atoms): 265 to 820 s each on 16 vCPUs (AMD EPYC, Intel Xeon).", "melt and quench of the insulator on the channel with PET-MAD, 10 runs (296 atoms): 1,253 to 2,231 s each on 16 vCPUs (AMD EPYC).", "r²SCAN relaxation of the stack in our DFT code, 10 runs (386 atoms): 482 to 1,193 s each on 16 vCPUs (AMD EPYC, Intel Xeon)."]}